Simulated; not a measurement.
{"formula": "NaAl11O17", "space_group": "P6_3/mmc", "property": "relaxed structure and ground state", "method": {"name": "MS2", "program": "VASP 6.6.1", "in_general": "The crystal is relaxed with density functional theory in VASP, a plane-wave PAW code, using MS2, a meta-GGA functional, with spin. DFT starts from a learned potential's guess (PET-MAD or PET-OMat) where that lies near the starting structure, and from the starting structure too where the guess goes far. A few collinear magnetic orders are tried wherever a moment survives, and the relaxation keeps the starting symmetry unless such an order lowers it. All this is at 0 K, for perfectly ordered crystals, without zero-point energy, spin–orbit coupling, a Hubbard U or long-range dispersion forces. VASP gives the energies, forces and stresses, and our own optimiser moves the atoms and the cell, with the stress corrected for the finite cutoff. In our tests, runs on one structure settled in states up to 0.17 eV per atom apart, and volumes were up to 8% too small.", "caveats": ["Real β-alumina has extra Na and O, disordered in its conducting planes. This is the ideal NaAl₁₁O₁₇."]}, "structure": {"cell": {"a": 5.591, "c": 22.55}, "sites": [["Na", "2c", "1/3", "2/3", 0.25], ["Al", "2a", 0, 0, 0], ["Al", "4f", "1/3", "2/3", 0.5249], ["Al", "4f", "1/3", "2/3", 0.6754], ["Al", "12k", 0.1674, 0.3348, 0.1067], ["O", "2d", "1/3", "2/3", 0.75], ["O", "4e", 0, 0, 0.1416], ["O", "4f", "1/3", "2/3", 0.0554], ["O", "12k", 0.157, 0.314, 0.5498], ["O", "12k", 0.4966, 0.9932, 0.146]], "relaxed_in": "MS2", "starting_structure": "a calculated one from the Materials Project", "before_relaxation": {"space_group": "P6_3/mmc", "cell": {"a": 5.591, "c": 22.546}, "sites": [["Na", "2c", "1/3", "2/3", 0.25], ["Al", "2a", 0, 0, 0], ["Al", "4f", "1/3", "2/3", 0.525], ["Al", "4f", "1/3", "2/3", 0.6754], ["Al", "12k", 0.1675, 0.335, 0.1068], ["O", "2d", "1/3", "2/3", 0.75], ["O", "4e", 0, 0, 0.1415], ["O", "4f", "1/3", "2/3", 0.0554], ["O", "12k", 0.1571, 0.3142, 0.5499], ["O", "12k", 0.4968, 0.9936, 0.1459]]}}, "values": {"volume_Å3_per_atom": 10.53, "density_g_per_cm3": 3.22, "formation_energy_eV_per_atom": -3.073, "band_gap_eV": 5.05, "least_direct_gap_eV": 5.05, "magnetic_order": "none"}, "notes_on_the_results": {"notes": ["Relaxed NaAl₁₁O₁₇: space group P6_3/mmc, 58 atoms in the primitive cell, 10.53 Å³ per atom, 3.22 g/cm³", "Neighbours: Na has 9 O (6 at 2.83 and 3 at 3.23 Å). Al1 and Al4 have 6 O at 1.80 to 2.03 Å [AlO₆ octahedron, uneven bonds, angles 81 to 101°]. Al2 has 4 O (3 at 1.80 and 1 at 1.81 Å) [AlO₄ tetrahedron]. Al3 has 4 O (1 at 1.68 and 3 at 1.78 Å) [AlO₄ tetrahedron]. O1 has 2 Al at 1.68 Å (180° apart) and 3 Na at 3.23 Å. O2 has 3 Al at 1.80 Å. O3 and O4 have 4 Al at 1.80 to 2.03 Å. O5 has 3 Al (1 at 1.78 and 2 at 1.82 Å) and 1 Na at 2.83 Å. The shortest Al–Al distance is 2.78 Å and Na–Al 3.61 Å.", "Formation energy: −3.073 eV per atom, from bcc Na (space group Im-3m), fcc Al (space group Fm-3m) and O₂ molecules.", "Magnetism: no moments survive from a start with parallel spins.", "Band gap (MS2): 5.05 eV, direct, at Γ."]}, "run_times": {"this_calculation": ["The learned potential PET-MAD, first guess at the structure, which DFT may not use (58 atoms): 25 s on 4 vCPUs (AMD EPYC).", "VASP, MS2 single point (58 atoms, 16 k-points, spin-polarised, light settings): 25 min on 4 vCPUs (AMD EPYC).", "The learned potential PET-OMat, finite-difference Hessian to precondition DFT's relaxation, 2 runs (58 atoms): 13 to 16 s each on 4 vCPUs (AMD EPYC).", "VASP, MS2 relaxation, 2 runs (58 atoms, 3 steps): 16 min (16 k-points) and 27 min (54 k-points) on 16 vCPUs (AMD EPYC).", "VASP, MS2 single point with band energies (58 atoms, 16 k-points, bands at 31 k-points): 23 min on 16 vCPUs (AMD EPYC).", "Together these used 19 vCPU-hours."]}}